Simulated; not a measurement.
{"property": "binding energies and charge levels of a defect pair", "host": "monoclinic ZrO₂", "formula": "ZrO2", "space_group": "P2_1/c", "defect": "N on a site of O next to Sc on a site of Zr", "symbol": "N_O–Sc_Zr", "method": "The defects' values and the gaps are calculated by DFT, and not measured. The main ones are the hybrid HSE06's, with PBE0's and r²SCAN's beside them where those were obtained. The program is the DFT code, a plane-wave PAW code, at 420 eV, with one mean-value k-point in each supercell. In every functional the cell is held at r²SCAN's lattice, and the host's sites and the distances between them are r²SCAN's. At each charge r²SCAN relaxed many starts in the small cell (sites, bonds made or broken, spins and random moves), and the best of those in the main cell. HSE06 then relaxed the best few at the charges that might be stable, with further starts where a carrier might settle on one atom. PBE0, whose gap is wider, relaxed HSE06's lowest states again. Charged cells have Kumagai and Oba's correction (Phys. Rev. B 89, 195205), by our own code, with the static permittivity. Band edges are the perfect crystal's in the same functional, a hybrid's from a coarse mesh plus r²SCAN's change to a fine one, and they aren't shifted to the measured gap. As a check of the size, r²SCAN's lowest structures were relaxed again in the large cell. There is no spin–orbit coupling, dispersion term or vibrational energy. Each run's spin is collinear and fixed. Open shells with no net spin were tried only on dangling bonds in a covalent crystal, or where some moments had turned over by themselves. Holes on separate anions were mostly tried only with parallel spins, so their net spin is undecided.", "known_error": "Against 60 measured levels of pairs, most of them in Si and none a deep one in an oxide, this method's HSE06 missed by 0.09 eV on average and by at most 0.42, so close levels or spins may be in the wrong order, and 14 of the 60 came out metastable or at or beyond a band's edge. Against 18 measured binding energies HSE06 missed by 0.21 eV on average and by at most 0.74, nearly always binding too strongly. Other functionals' values weren't checked against measurements. Levels in wide-gap oxides and nitrides are probably less sure, since they move with the share of exact exchange. The large cell moved about 95% of r²SCAN's levels and bindings by 0.09 eV or less, though it tends to move a layered host's further. Searching 61 defects again, with three times the random moves, found a lower state in HSE06 for 5 of them, by 0.2 to 0.5 eV, and at 7 of 183 stable charges.", "definitions": "The two parts are nearest neighbours of their kinds of site, and an interstitial lies beside its partner or on an atom beside it. A binding energy is the separate parts' energy less the pair's, so it's positive where they attract. At a fixed charge the parts share it in the cheapest way that their counted states allow, which may leave a hole (h⁺) or an electron (e⁻) to the crystal. At a given Fermi level each has its own stable charge, and electrons come and go at that level. A neutral defect is the lowest of its neutral state and its charged ones with their carriers given to the crystal, at the band's edge or self-trapped. Each charge has the lowest sites, shape and spin that were found for it, so a level may join states on unlike sites. Levels are thermodynamic. Stable charges, structures and unlabelled values are HSE06's. A level at or just beyond an edge is of a localised state, and may lie inside the real gap, above all where HSE06's is too narrow. Another functional's values are for the same charges, from its own valence band, and may lie outside its own gap. They're left out where no such state was obtained in it, or its lowest isn't counted. A state isn't counted if a carrier has over 30% of its weight spread on the far half of the atoms, so shallow, hydrogen-like levels are missing, and such a donor or acceptor shows as charged across the gap. Nor is one in which the host breaks down at an extreme charge, by joining its anions with more holes than the parts bring or by further atoms leaving their sites, though most that have a milder charge's shape do count, as do most pairs with v_O at +2. Such states weren't searched in full. A state's energy is its cell's less the perfect cell's, with its electrons exchanged at the valence band's top and no reservoir for its atoms. Its nearest atoms are in Å from its middle. An atom's moment is the spin in its share of the cell, which can be a neighbour's dangling bond's. A small v is a vacancy.", "notes_with_values_in_HSE06_unless_they_name_another_method": ["Some of these results are doubtful; see the notes after them."], "band_gap_eV": {"HSE06": 5.21, "PBE0": 5.97, "r2SCAN": 4.16}, "binding_energies": {"at_fixed_charge": [{"reaction": "N_O(+5) + Sc_Zr(-1) → N_O–Sc_Zr(+4)", "binding_eV": {"HSE06": 1.46, "PBE0": 1.46, "r2SCAN": 1.33, "r2SCAN_in_the_large_cell": 1.33}}, {"reaction": "N_O(+4) + Sc_Zr(-1) → N_O–Sc_Zr(+3)", "binding_eV": {"HSE06": 1.11, "PBE0": 1.11, "r2SCAN": 1.24, "r2SCAN_in_the_large_cell": 1.26}}, {"reaction": "N_O(+3) + Sc_Zr(-1) → N_O–Sc_Zr(+2)", "binding_eV": {"HSE06": 1.17, "PBE0": 1.17, "r2SCAN": 1.19, "r2SCAN_in_the_large_cell": 1.2}}, {"reaction": "N_O(+2) + Sc_Zr(-1) → N_O–Sc_Zr(+1)", "binding_eV": {"HSE06": 0.69, "PBE0": 0.7, "r2SCAN": 0.71, "r2SCAN_in_the_large_cell": 0.71}}, {"reaction": "N_O(-1) + Sc_Zr(-1) → N_O–Sc_Zr(-2)", "binding_eV": {"HSE06": -0.31, "PBE0": -0.31, "r2SCAN": -0.31, "r2SCAN_in_the_large_cell": -0.32}}], "by_fermi_level_in_HSE06": [{"fermi_level": "the host's own trapped hole's", "reaction": "N_O(+5) + Sc_Zr(+1) + 2 e⁻ → N_O–Sc_Zr(+4)", "doubt": "Undecided, since in HSE06 it would move by -1.3 eV with the rearranged states that aren't counted.", "binding_eV": {"HSE06": 0.88}}, {"fermi_level": "mid-gap", "reaction": "N_O(-1) + Sc_Zr(-1) → N_O–Sc_Zr(-2)", "binding_eV": {"HSE06": -0.31}}, {"fermi_level": "the conduction band's bottom", "reaction": "N_O(-1) + Sc_Zr(-1) → N_O–Sc_Zr(-2)", "binding_eV": {"HSE06": -0.31}}], "between_neutral_defects_in_HSE06": {"binding_eV": {"HSE06": 1.76}, "with_their_carriers_in_the_crystal": []}, "further_apart_in_r2SCAN": {"charge": -2, "about": "Some pairings beyond nearest neighbours, on the nearest pair's kinds of site, each relaxed once at its spin, with no search. A negative energy means that it's bound more strongly.", "pairings": [{"sites_apart_Å": 3.88, "energy_above_the_nearest_pair_eV": {"r2SCAN": -0.17}}, {"sites_apart_Å": 4.05, "energy_above_the_nearest_pair_eV": {"r2SCAN": -0.15}}, {"sites_apart_Å": 4.27, "energy_above_the_nearest_pair_eV": {"r2SCAN": -0.17}}, {"sites_apart_Å": 4.4, "energy_above_the_nearest_pair_eV": {"r2SCAN": -0.19}}, {"sites_apart_Å": 4.47, "energy_above_the_nearest_pair_eV": {"r2SCAN": -0.17}}, {"sites_apart_Å": 4.52, "energy_above_the_nearest_pair_eV": {"r2SCAN": -0.14}}, {"sites_apart_Å": 4.63, "energy_above_the_nearest_pair_eV": {"r2SCAN": -0.17}}, {"sites_apart_Å": 4.94, "energy_above_the_nearest_pair_eV": {"r2SCAN": -0.18}}]}}, "stable_charges_in_HSE06": [4, 3, 2, 1, -2], "charge_transition_levels": [{"transition": "(+4/+3)", "above_valence_band_eV": {"HSE06": 1.2, "PBE0": 1.57, "r2SCAN": 0.21, "r2SCAN_in_the_large_cell": 0.19}, "below_conduction_band_in_HSE06_eV": 4.01}, {"transition": "(+3/+2)", "above_valence_band_eV": {"HSE06": 1.58, "PBE0": 1.97, "r2SCAN": 0.84, "r2SCAN_in_the_large_cell": 0.84}, "below_conduction_band_in_HSE06_eV": 3.62}, {"transition": "(+2/+1)", "above_valence_band_eV": {"HSE06": 1.79, "PBE0": 2.17, "r2SCAN": 1.04, "r2SCAN_in_the_large_cell": 1.03}, "below_conduction_band_in_HSE06_eV": 3.42}, {"transition": "(+1/-2)", "above_valence_band_eV": {"HSE06": 2.15, "PBE0": 2.54, "r2SCAN": 1.39, "r2SCAN_in_the_large_cell": 1.4}, "below_conduction_band_in_HSE06_eV": 3.06}], "levels_of_metastable_charges_between": [{"transition": "(+1/0)", "above_valence_band_eV": {"HSE06": 2.26, "r2SCAN": 1.47}, "below_conduction_band_in_HSE06_eV": 2.94}, {"transition": "(0/-1)", "above_valence_band_eV": {"HSE06": 2.3, "r2SCAN": 1.5}, "below_conduction_band_in_HSE06_eV": 2.91}, {"transition": "(-1/-2)", "above_valence_band_eV": {"HSE06": 1.88, "r2SCAN": 1.22}, "below_conduction_band_in_HSE06_eV": 3.33}], "parts_alone": {"N_O": {"stable_charges_in_HSE06": [5, 4, 2, -1], "charge_transition_levels": [{"transition": "(+5/+4)", "above_valence_band_eV": {"HSE06": 0.85, "PBE0": 1.22, "r2SCAN": 0.12, "r2SCAN_in_the_large_cell": 0.12}, "below_conduction_band_in_HSE06_eV": 4.36}, {"transition": "(+4/+2)", "above_valence_band_eV": {"HSE06": 1.48, "PBE0": 1.86, "r2SCAN": 0.67, "r2SCAN_in_the_large_cell": 0.66}, "below_conduction_band_in_HSE06_eV": 3.73}, {"transition": "(+2/-1)", "above_valence_band_eV": {"HSE06": 1.81, "PBE0": 2.2, "r2SCAN": 1.06, "r2SCAN_in_the_large_cell": 1.06}, "below_conduction_band_in_HSE06_eV": 3.4}], "levels_of_metastable_charges_between": [{"transition": "(+4/+3)", "above_valence_band_eV": {"HSE06": 1.65, "PBE0": 2.02, "r2SCAN": 0.79, "r2SCAN_in_the_large_cell": 0.78}, "below_conduction_band_in_HSE06_eV": 3.56}, {"transition": "(+3/+2)", "above_valence_band_eV": {"HSE06": 1.32, "PBE0": 1.7, "r2SCAN": 0.56, "r2SCAN_in_the_large_cell": 0.54}, "below_conduction_band_in_HSE06_eV": 3.89}, {"transition": "(+2/+1)", "above_valence_band_eV": {"HSE06": 1.93, "PBE0": 2.33, "r2SCAN": 1.24, "r2SCAN_in_the_large_cell": 1.23}, "below_conduction_band_in_HSE06_eV": 3.27}, {"transition": "(+1/0)", "above_valence_band_eV": {"HSE06": 1.98, "PBE0": 2.35, "r2SCAN": 1.06, "r2SCAN_in_the_large_cell": 1.08}, "below_conduction_band_in_HSE06_eV": 3.22}, {"transition": "(0/-1)", "above_valence_band_eV": {"HSE06": 1.52, "PBE0": 1.91, "r2SCAN": 0.86, "r2SCAN_in_the_large_cell": 0.87}, "below_conduction_band_in_HSE06_eV": 3.69}]}, "Sc_Zr": {"stable_charges_in_HSE06": [1, 0, -1], "charge_transition_levels": [{"transition": "(+1/0)", "above_valence_band_eV": {"HSE06": 0.34, "PBE0": 0.73}, "below_conduction_band_in_HSE06_eV": 4.87}, {"transition": "(0/-1)", "above_valence_band_eV": {"HSE06": 0.58, "PBE0": 0.97, "r2SCAN": 0.08, "r2SCAN_in_the_large_cell": 0.07}, "below_conduction_band_in_HSE06_eV": 4.62}]}}, "states": [{"method": "HSE06", "charge": 4, "stable_for_fermi_levels_eV": [0.0, 1.2], "net_spin_μB": 0, "structure": "One N lies between the sites, with 3 O at 1.38 to 1.44 Å, 1 Sc at 2.66 Å and 2 Zr at 2.69 to 2.83 Å. One Sc lies 0.42 Å from a 7-fold site of Zr, with 6 O at 2.00 to 2.21 Å and 1 N at 2.66 Å. A 3-fold site of O is empty, 2.70 Å from the N and 2.44 Å from the Sc. Those two atoms are 2.66 Å apart. Of the host's other atoms, these have drawn apart: O–Zr from 2.26 to 3.08 Å.", "energy_eV": {"HSE06": 2230.882}, "of_which_Kumagai_Oba_correction_eV": 0.96, "nearest_atoms": ["N -1.38 0.04 0.80", "Sc 1.26 0.37 0.61", "O -0.70 0.99 0.05", "O -0.45 -0.96 1.04", "O -2.26 -0.58 -0.14", "O 1.63 1.79 1.97", "O 2.24 -0.91 -0.61", "O 1.99 -0.82 2.15", "O 1.99 1.82 -0.72", "Zr 1.45 -2.10 -2.22", "Zr -1.81 0.83 -1.89", "O 0.43 -1.04 -3.73", "O -3.23 -0.90 2.22", "Zr -2.12 -2.53 1.02", "O -0.39 2.07 -2.42", "O -0.40 -2.96 -2.35", "O -1.25 2.16 2.76", "O -3.07 1.90 -0.70", "O -2.34 -0.78 -3.03", "Zr -4.37 0.24 0.62", "Zr -2.46 0.66 3.54"], "next_state_found": {"method": "HSE06", "higher_by_eV": {"HSE06": 0.25}, "net_spin_μB": 0, "structure": "One O lies between the sites, with 1 N at 1.26 Å, 5 O at 2.12 to 2.73 Å and 2 Zr at 2.35 to 2.40 Å. One Sc lies 0.46 Å from a 7-fold site of Zr, with 6 O at 1.99 to 2.35 Å and 1 N at 2.62 Å. One N lies between the sites, with 2 O at 1.23 to 1.26 Å, 3 Zr at 2.57 to 2.92 Å and 1 Sc at 2.62 Å. A 3-fold site of O is empty, 1.02 Å from the O, 4.12 Å from the Sc and 2.24 Å from the N. A 3-fold site of O is empty, 1.97 Å from the O, 2.42 Å from the Sc and 1.15 Å from the N. The two empty sites are 2.80 Å apart. Of the host's other atoms, these have drawn apart: Zr–O from 2.16 to 2.81 Å."}}, {"method": "HSE06", "charge": 3, "stable_for_fermi_levels_eV": [1.2, 1.58], "net_spin_μB": 1, "structure": "One O lies between the sites, with 1 N at 1.34 Å, 6 O at 2.24 to 2.87 Å and 2 Zr at 2.29 to 2.30 Å. One Sc lies 0.34 Å from a 7-fold site of Zr, with 6 O at 2.04 to 2.25 Å and 1 N at 2.37 Å. One N lies between the sites, with 2 O at 1.33 to 1.34 Å, 1 Sc at 2.37 Å and 2 Zr at 2.51 to 2.76 Å. A 3-fold site of O is empty, 1.05 Å from the O, 4.01 Å from the Sc and 2.37 Å from the N. A 3-fold site of O is empty, 1.93 Å from the O, 2.32 Å from the Sc and 1.04 Å from the N. The two empty sites are 2.80 Å apart. Its largest moments, in μB, are 0.54 on N, 0.19 on O and 0.16 on O.", "energy_eV": {"HSE06": 2232.084}, "of_which_Kumagai_Oba_correction_eV": 0.547, "nearest_atoms": ["O -0.43 0.16 0.86", "Sc 1.46 0.71 -1.55", "N -0.53 0.01 -0.47", "O -0.70 1.15 -1.12", "O 2.82 -0.49 -2.49", "O 2.29 2.21 -2.69", "O 0.36 -0.08 -3.18", "O 1.87 2.14 -0.03", "O 2.20 -0.48 0.12", "Zr -1.90 -2.01 -1.06", "Zr -2.36 1.16 1.58", "Zr 0.85 -1.71 1.19", "O 1.61 -0.46 2.78", "Zr 0.34 0.75 3.95", "O -1.41 1.65 3.40", "O -0.96 -2.50 0.80", "O -2.96 -0.39 0.20", "O -1.15 2.75 0.99", "O -0.54 -3.34 -1.76", "O -0.87 -0.83 4.46", "O -2.46 -0.53 -2.44", "O 1.34 2.20 2.59", "O 1.80 -3.09 -0.03", "O -3.29 -0.44 2.82"], "next_state_found": {"method": "HSE06", "higher_by_eV": {"HSE06": 0.03}, "net_spin_μB": 1, "structure": "One Sc lies 0.49 Å from a 7-fold site of Zr, with 6 O at 1.99 to 2.50 Å and 1 N at 2.23 Å. One N lies between the sites, with 2 O at 1.34 Å, 1 Sc at 2.23 Å and 2 Zr at 2.45 to 2.77 Å. A 3-fold site of O is empty, 2.45 Å from the Sc and 1.13 Å from the N. Those two atoms are 2.23 Å apart. Of the host's other atoms, these have drawn apart: Zr–O from 2.05 to 2.83 Å. Its largest moments, in μB, are 0.54 on N, 0.18 on O and 0.16 on O."}}, {"method": "HSE06", "charge": 2, "stable_for_fermi_levels_eV": [1.58, 1.79], "net_spin_μB": 0, "structure": "One Sc lies 0.38 Å from a 7-fold site of Zr, with 6 O at 2.04 to 2.46 Å and 1 N at 2.06 Å. One N lies between the sites, with 2 O at 1.44 Å, 1 Sc at 2.06 Å and 2 Zr at 2.37 to 2.78 Å. A 3-fold site of O is empty, 2.35 Å from the Sc and 1.02 Å from the N. Those two atoms are 2.06 Å apart. Of the host's other atoms, these have drawn apart: Zr–O from 2.05 to 2.68 Å.", "energy_eV": {"HSE06": 2233.668}, "of_which_Kumagai_Oba_correction_eV": 0.197, "nearest_atoms": ["Sc 1.09 -0.92 -0.16", "N -0.64 0.19 -0.34", "O -1.01 -1.20 -0.31", "O -0.34 0.30 -1.75", "O 1.51 -2.34 1.25", "O 2.32 0.36 -1.25", "O 1.89 -2.37 -1.44", "O 1.79 0.29 1.44", "Zr -2.28 1.84 0.12", "Zr 0.38 1.44 2.51", "O -1.35 2.39 1.97", "O -3.01 0.37 -1.24", "O -0.85 -0.11 3.07", "O -0.94 3.22 -0.57", "Zr -1.83 -1.18 -2.45", "O 1.40 2.93 1.20", "O -3.27 0.27 1.41"], "next_state_found": {"method": "HSE06", "higher_by_eV": {"HSE06": 0.06}, "net_spin_μB": 2, "structure": "One N lies between the sites, with 1 O at 1.25 Å, 1 Sc at 2.31 Å and 1 Zr at 2.37 Å. One Sc lies 0.35 Å from a 7-fold site of Zr, with 6 O at 1.99 to 2.47 Å and 1 N at 2.31 Å. A 3-fold site of O is empty, 1.03 Å from the N and 2.37 Å from the Sc. Those two atoms are 2.31 Å apart. Its largest moments, in μB, are 1.27 on N and 0.49 on O."}}, {"method": "HSE06", "charge": 1, "stable_for_fermi_levels_eV": [1.79, 2.15], "net_spin_μB": 1, "structure": "One N lies 0.85 Å from a 3-fold site of O, with 1 O at 1.37 Å, 1 Sc at 2.12 Å and 1 Zr at 2.25 Å. One Sc lies on a 7-fold site of Zr, with 6 O at 2.06 to 2.26 Å and 1 N at 2.12 Å. Those two atoms are 2.12 Å apart. Its largest moments, in μB, are 0.78 on N and 0.12 on O.", "energy_eV": {"HSE06": 2235.458}, "of_which_Kumagai_Oba_correction_eV": 0.025, "nearest_atoms": ["N -0.68 0.82 -0.08", "Sc 0.68 -0.82 0.08", "O -0.51 0.43 -1.39", "O 1.27 -2.18 1.50", "O -1.18 -1.78 -0.28", "O 1.67 -2.22 -1.18", "O 2.08 0.49 -0.99", "O 1.55 0.43 1.71", "Zr -2.50 2.04 0.40", "O -3.16 0.49 -0.92", "O -1.21 3.51 -0.26"], "next_state_found": {"method": "HSE06", "higher_by_eV": {"HSE06": 0.07}, "net_spin_μB": 1, "structure": "One N lies 0.72 Å from a 3-fold site of O, with 1 O at 1.36 Å, 2 Zr at 2.25 to 2.27 Å and 1 Sc at 2.40 Å. One Sc lies on a 7-fold site of Zr, with 6 O at 2.03 to 2.21 Å and 1 N at 2.40 Å. Those two atoms are 2.40 Å apart. Of the host's other atoms, these have drawn apart: Zr–O from 2.16 to 3.14 Å. Its largest moments, in μB, are 0.68 on N and 0.17 on O."}}, {"method": "HSE06", "charge": 0, "stable_for_fermi_levels_eV": null, "net_spin_μB": 0, "structure": "One N lies 0.65 Å from a 3-fold site of O, with 1 O at 1.47 Å, 2 Zr at 2.15 to 2.16 Å and 1 Sc at 2.19 Å. One Sc lies on a 7-fold site of Zr, with 6 O at 2.06 to 2.26 Å and 1 N at 2.19 Å. Those two atoms are 2.19 Å apart. Of the host's other atoms, these have drawn apart: Zr–O from 2.16 to 3.01 Å.", "energy_eV": {"HSE06": 2237.723}, "of_which_Kumagai_Oba_correction_eV": 0}, {"method": "HSE06", "charge": -1, "stable_for_fermi_levels_eV": null, "net_spin_μB": 1, "structure": "One N lies on a 4-fold site of O, with 3 Zr at 2.15 to 2.21 Å, 1 Sc at 2.56 Å and 5 O at 2.63 to 2.75 Å. One Sc lies on a 7-fold site of Zr, with 6 O at 2.02 to 2.26 Å and 1 N at 2.56 Å. Those two atoms are 2.56 Å apart. Its largest moments, in μB, are 0.80 on N.", "energy_eV": {"HSE06": 2240.022}, "of_which_Kumagai_Oba_correction_eV": 0.137}, {"method": "HSE06", "charge": -2, "stable_for_fermi_levels_eV": [2.15, 5.21], "net_spin_μB": 0, "structure": "One N lies on a 4-fold site of O, with 3 Zr at 2.09 to 2.15 Å, 1 Sc at 2.23 Å and 2 O at 2.58 to 2.63 Å. One Sc lies on a 7-fold site of Zr, with 6 O at 2.08 to 2.37 Å and 1 N at 2.23 Å. Those two atoms are 2.23 Å apart.", "energy_eV": {"HSE06": 2241.903}, "of_which_Kumagai_Oba_correction_eV": 0.415, "nearest_atoms": ["N -0.56 0.77 0.58", "Sc 0.56 -0.77 -0.58", "O 2.33 0.29 -0.32", "Zr 0.12 2.19 1.95", "Zr -2.04 -0.35 1.53", "O 1.77 -2.34 -1.38", "Zr -1.62 1.74 -1.02", "O 1.37 -1.53 1.28", "O -0.10 0.67 -2.10", "O -1.02 -1.99 0.38", "O -0.61 -1.90 -2.31", "O -2.94 0.31 -0.32", "O -1.01 3.35 0.33", "O -0.97 0.67 3.26", "O 1.87 1.12 2.31"], "next_state_found": {"method": "HSE06", "higher_by_eV": {"HSE06": 0.06}, "net_spin_μB": 0, "structure": "One N lies on a 4-fold site of O, with 3 Zr at 2.09 to 2.15 Å, 1 Sc at 2.17 Å and 3 O at 2.58 to 2.69 Å. One Sc lies on a 7-fold site of Zr, with 6 O at 2.09 to 2.36 Å and 1 N at 2.17 Å. Those two atoms are 2.17 Å apart."}}], "search": {"charges_tried": [-4, -3, -2, -1, 0, 1, 2, 3, 4, 5, 6, 7, 8], "r2SCAN_relaxations_in_the_small_cell": 734, "r2SCAN_relaxations_in_the_main_cell": 95, "HSE06_relaxations": 40}, "host_crystal": {"lattice": "relaxed in r²SCAN", "primitive_cell_Å": ["5.1540 0.0000 -0.0098", "0.0000 5.2256 0.0000", "-0.8618 0.0000 5.2606"], "atoms_Å": ["Zr 0.9036 0.2201 1.5249", "Zr 3.3885 5.0055 3.7259", "Zr 3.8195 2.8328 1.0956", "Zr 0.4727 2.3927 4.1552", "O -0.1904 3.8812 2.7459", "O 4.4826 1.3444 2.5049", "O 4.0516 1.2684 5.1352", "O 0.2405 3.9572 0.1156", "O 1.6574 0.8734 3.4432", "O 2.6348 4.3522 1.8076", "O 2.2039 3.4861 4.4379", "O 2.0883 1.7394 0.8129"], "static_permittivity_in_r2SCAN_xx_yy_zz": [22.5, 21.0, 16.8], "supercells": {"small": {"atoms": 72, "nearest_image_Å": 9.6}, "main": {"atoms": 144, "nearest_image_Å": 12.5, "matrix": [[-1, -2, -1], [1, -2, 1], [-2, 1, 1]], "k_point": [0.23, -0.23, 0.208]}, "large": {"atoms": 288, "nearest_image_Å": 16}}}, "notes_on_the_results": {"notes_with_values_in_HSE06_unless_they_name_another_method": ["N_O–Sc_Zr(+4) fits a point charge poorly, so its correction may be off by 0.2 eV, by a rough estimate.", "N_O–Sc_Zr(+3) has more of the host's atoms off their sites than at -2, so its further carriers may be held by the rearranged host as much as by the defect.", "N_O–Sc_Zr(+2) has another spin within 0.1 eV, so its spin is undecided.", "N_O–Sc_Zr(0) was, in HSE06, 0.12 eV lower with its parts further apart, which isn't counted.", "N_O(+3) has another spin within 0.1 eV, so its spin is undecided.", "N_O(+3) has more of the host's atoms off their sites than at -1, so its further carriers may be held by the rearranged host as much as by the defect.", "Sc_Zr(+1) has a state in which atoms of the host have joined or left their sites to take the further holes, which isn't counted. It would lie under the less positive charges for a Fermi level below 1.00 eV. The state that is given lies 1.08 eV above it.", "Sc_Zr(+2) has a state in which atoms of the host have joined or left their sites to take the further holes, which isn't counted. It would lie under the less positive charges for a Fermi level below 0.79 eV.", "In HSE06 the host traps a hole by itself, 0.17 eV from the band's edge, so a further one that a defect holds no more than 0.05 eV deeper isn't counted."]}, "run_times": ["search of many r²SCAN relaxations, four at a time, in the small cell, 15 runs (72 atoms): 597 to 1,827 s each on 16 vCPUs (AMD EPYC, Intel Xeon).", "r²SCAN relaxation, in the main cell, 104 runs: 39 to 376 s each on 8 vCPUs (AMD EPYC, Intel Xeon).", "HSE06 band edges, in the primitive cell (12 atoms): 15 s on 32 vCPUs (AMD EPYC).", "r²SCAN band edges, in the primitive cell, 2 runs (12 atoms): 4 to 33 s each on 32 vCPUs (AMD EPYC).", "HSE06 relaxation, in the main cell, 41 runs: 6 to 22 s each on one H100.", "r²SCAN relaxation, in the large cell, 8 runs: 4 to 12 s each on one H100.", "PBE0 relaxation, in the main cell, 8 runs: 5 to 12 s each on one H100.", "PBE0 band edges, in the primitive cell (12 atoms): 13 s on 32 vCPUs (AMD EPYC)."]}